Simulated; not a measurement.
{"formula": "MgMn2S4", "space_group": "Imma", "property": "band gap", "method": {"name": "HSE06, without phonons or spin–orbit coupling", "program": "dft", "known_error": "In our tests on 44 magnetic insulators of 3d metals, HSE06 missed the measured gap, mostly an edge of absorption, by 0.7 eV on average, and was usually too wide."}, "notes": ["Whether the gap is direct is judged in the zone of the magnetic cell, which is twice as large as the crystal's primitive cell and folds its bands.", "HSE06 can hold up moments and open a false gap in a compound that is really a metal, as many with one d electron or a mixed valence are.", "The remaining notes are on the crystal's structure and ground state.", "r²SCAN can choose the wrong magnetic order, or give one to a crystal that really has none."], "caution": "The crystal's structure or ground state is in some doubt; see the notes after the results.", "structure": {"cell": {"a": 7.069, "b": 7.352, "c": 10.174}, "sites": [["Mg", "4a", 0, 0, 0], ["Mn", "4b", 0, 0, 0.5], ["Mn", "4c", 0.25, 0.25, 0.25], ["S", "8h", 0, 0.0316, 0.2507], ["S", "8i", 0.2489, 0.25, 0.4839]], "relaxed_in": "r²SCAN", "starting_structure": "a calculated one from the Materials Project"}, "values": {"band_gap_eV": 0.73, "gap_type": "indirect", "least_direct_gap_eV": 1.05}, "ground_state": {"method": "r²SCAN", "program": "dft", "energy_above_hull_meV_per_atom": 42, "band_gap_eV": 0.13, "magnetic_order": "antiferromagnetic"}, "notes_on_the_results": {"notes": ["The remaining notes are on the crystal's structure and ground state.", "The crystal's relaxation began in space group C2/m with 14 atoms in the primitive cell, and ended within 0.03 Å of the higher symmetry of space group Imma.", "Learned potentials relaxed some other structures of this formula and put them higher, and DFT didn't calculate them, so one may still be lower.", "In its magnetic order, a distortion shifts atoms by up to 0.05 Å, which is averaged out in the structure that is given.", "Calculated moments can open a gap as narrow as this crystal's in one that is really a metal, as r²SCAN's do in TaSe₂, though a real gap may also be wider."]}, "run_times": {"this_property": ["HSE06 single point with band energies (28 atoms, 18 k-points, bands at 4 k-points, spin-polarised): 13 min on 16 vCPUs (AMD EPYC).", "HSE06 single point with band energies (28 atoms, 18 k-points, bands at 4 k-points, spin-polarised): 5.3 min on 32 vCPUs (AMD EPYC).", "PBEsol+U single point, 6 runs (28 atoms, 4 k-points, spin-polarised): 29 to 41 s each on 4 vCPUs, summing to 3.3 min.", "PBEsol+U search for the lowest filling of the orbitals (28 atoms, 4 k-points, spin-polarised, light settings): 56 s on 4 vCPUs (Intel Xeon).", "Together these used 6.7 vCPU-hours."]}}